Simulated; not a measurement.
{"formula": "Y6OsI10", "space_group": "P-1", "property": "refractive index and optical absorption", "method": {"name": "r²SCAN+rVV10 by independent particles, moved to HSE06's gap, without excitons, local fields, phonons or spin–orbit coupling", "program": "dft"}, "notes": ["The onsets share the error of HSE06's gap. In our tests on 13 compounds of Ru, Rh or Os without moments, to which it gave under 2.3 eV, HSE06's gap was always wider than the measured one, by 0.35 eV on average.", "Coordinates of k are in the reciprocal axes of the conventional cell."], "caution": "Some of these results are doubtful; see the notes after them.", "values": {"refractive_index_at_long_wavelengths": 2.61, "electronic_permittivity": 6.83, "refractive_index_at_589_nm": 2.76, "refractive_index_at_589_nm_by_polarisation": {"at 29° from b": 2.54, "at 41° from a": 2.82, "at 18° from c": 2.91}, "birefringence_at_long_wavelengths": 0.277, "birefringence_at_589_nm": 0.375, "abbe_number": null, "onset_of_direct_absorption_at_1_per_μm_eV": 0.75, "onset_above_band_gap_eV": 0.06, "onset_of_direct_absorption_at_10_per_μm_eV": 0.89, "direct_absorption_at_589_nm_per_μm": 5.9, "efficiency_of_an_ideal_solar_cell_0.5_μm_thick_by_direct_absorption_percent": 14.9}, "structure": {"cell": {"a": 7.632, "b": 9.481, "c": 9.676, "alpha": 107.84, "beta": 97.28, "gamma": 105.02}, "sites": [["Y", "2i", 0.0283, 0.7259, 0.9195], ["Y", "2i", 0.1154, 0.0409, 0.7504], ["Y", "2i", 0.3637, 0.1328, 0.1723], ["Os", "1a", 0, 0, 0], ["I", "2i", 0.0882, 0.3719, 0.8185], ["I", "2i", 0.2034, 0.7301, 0.6438], ["I", "2i", 0.2723, 0.0919, 0.4676], ["I", "2i", 0.3593, 0.4622, 0.2773], ["I", "2i", 0.4479, 0.8105, 0.0917]], "relaxed_in": "r²SCAN+rVV10", "starting_structure": "a calculated one from the Materials Project"}, "ground_state": {"method": "r²SCAN+rVV10", "program": "dft", "energy_above_hull_meV_per_atom": 0, "magnetic_order": "none"}, "notes_on_the_results": {"notes": ["The shift to HSE06's gap, of 0.41 eV, is probably set by d or f levels. It would then be false for the other transitions, and this spectrum far from the real one.", "Every transition is moved up by 0.41 eV, which makes the least direct gap 0.75 eV, as in HSE06. The band gap in HSE06 is 0.68 eV, and without phonons nothing is absorbed between the two.", "The transition across r²SCAN+rVV10's least direct gap, at a point near k = (−0.2, 0.14, 0.01), is weak: its Kane energy 2|p|²/m is 0.02 eV, as a mean over polarisations. No transition at that point up to 3.0 eV higher has a mean Kane energy of 1 eV.", "Some polarisation reaches 1 per μm at 0.75 eV, and each has done so by 1.57 eV. But they don't all reach it at once until 1.97 eV.", "Up to 8 eV, the mean ε₂, smoothed by 0.1 eV, has 5 peaks, of which the lowest in energy and the most prominent are 3.3 at 0.9 eV, 4.7 at 3.1 eV, 4.2 at 3.7 eV and 6.8 at 4.8 eV.", "Light of 589 nm lies above the direct gap, so the index there is the real part of a complex one, which we haven't tested and which can change fast with the wavelength. The mean index doesn't rise from 656 nm to 486, where it is 2.61 and 2.58, so it has no Abbe number.", "Sunlight (AM1.5G) offers 61.0 mA/cm² above the band gap of 0.68 eV, of which a film 500 nm thick on a mirror, with no reflection at its front, absorbs 40.7 by direct transitions. With only the radiative loss of a perfect absorber with that gap, a film's efficiency would be 14.9%. That is as uncertain as the absorption near the edge.", "The shift exceeds the gap that it corrects, so the strength of the absorption near the edge is uncertain. If p, d or f levels of Os and I form a band edge, spin–orbit coupling mixes them, which can brighten a weak or forbidden transition, though not one that parity forbids, and can shrink the spread between polarisations.", "Where absorption is strong near so narrow a direct gap, a small error in that gap changes the index greatly, even at long wavelengths. So the index, the permittivity and any birefringence may be far off.", "The remaining notes are on the crystal's structure and ground state.", "In r²SCAN+rVV10, a gap as narrow as this crystal's is often half the real one, or less."], "on_the_method": {"known_error": "In our test on pyrite, in which so large a shift was set by d levels, this method put the edge of absorption over 1 eV too high."}}, "run_times": {"this_property": ["HSE06 single point with band energies, 2 runs (17 atoms, 18 k-points): 48 s (bands at 11 k-points) and 63 s (bands at 14 k-points) on 32 vCPUs (AMD EPYC).", "HSE06 single point (17 atoms, 18 k-points): 2.3 min on 32 vCPUs (AMD EPYC).", "r²SCAN+rVV10 single point with independent-particle optics (17 atoms, 60 k-points, 267 bands, k·p interpolation between the k-points): 87 s on 16 vCPUs (AMD EPYC).", "r²SCAN+rVV10 single point with independent-particle optics (17 atoms, 60 k-points, 1 k-point for the optics, 59 empty bands): 48 s on 16 vCPUs (AMD EPYC).", "Together these used 2.8 vCPU-hours."]}}